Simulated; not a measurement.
{"step": "Ni(acac)* → Ni(CH3C(O)CC(CH3)O)* + H*", "abbreviations": {"acac": "acetylacetonate, C5H7O2"}, "face": "NiAl(110)", "about": "Part of a network of reactions for the thermal atomic layer deposition of NiAl on itself. The slab was cut from the crystal at rev-vdW-DF2's lattice (a = 2.881 Å), and is 6.2 Å thick, with its lowest 50% of atoms held and Al and Ni outermost. In rev-vdW-DF2 it had the lowest surface energy of 8 endings of 5 low-index faces that aren't polar, each in its smallest cell, at chemical potentials midway between those of the film's equilibria with its two neighbouring solids. In rev-vdW-DF2's tests of this slab with Cl, CO and an adatom, a finer k-mesh than the energies' moved an energy of adsorption by up to 0.02 eV (1.2%), a wider cell (where the site was the same) by 0.01 eV (1.1%), and more held layers by 0.04 eV (2.9%), where the percentages are of those energies' mean size.", "method": "Plane-wave PAW DFT in our DFT code. rev-vdW-DF2 made the structures and vibrations, from starts that learned potentials proposed, and r²SCAN+rVV10, optB88-vdW and RPBE are single points on those structures. optB88-vdW is close kin to rev-vdW-DF2, so their agreement shows little, and RPBE has no dispersion, so it binds large fragments too weakly. A star marks what is adsorbed. Each fragment is alone in its cell on a clean face, where a film that grows is crowded and rough. Energies are electronic, with no zero-point energy unless they say so. The slab is Al32Ni32, with its lowest 32 atoms held, in a cell of 0.94 nm² by 25 Å, with a dipole correction. Its k-mesh is 2×2 shifted for structures and 3×3 for energies, which are extrapolated from a Gaussian smearing of 0.2 eV. Each energy had a search for lower electronic states. rev-vdW-DF2's also tested for a magnet, and the other methods have spin only where it found one. Wavenumbers are with the slab held still, so by the reduced mass the stretch of a bond to one of its atoms is too low, by up to about half where that atom is much the lighter. Reactants and products are each at their lowest found, and apart, from runs that aren't among those timed here. Atoms count as bonded within 1.22 times the sum of their covalent radii plus 0.1 Å, and hollows of different stacking aren't told apart.", "search": "The learned potential PET-MAD began 18 scans and 40 guesses with the bonds half made, and refined the lowest, which it also tried at 24 other places. Another learned potential climbed from 32 copies of the lowest tops. DFT tried 3 of the lowest paths, and a lower one may exist. Moves between sites and conformers are taken to be faster than the step. One calculator jumped between all these structures, which is the likely cause of any warning on its trajectory's energy.", "known_errors": ["Against 15 barriers of small molecules on Ru, Rh, Ir and NiAl, derived from measurements (three are those of functionals that match molecular beams, one of them RPBE), the mean absolute error was 0.41 eV (46% of the mean size) in rev-vdW-DF2, 0.50 (55%) in r²SCAN+rVV10, 0.35 (39%) in optB88-vdW and 0.16 (18%) in RPBE. On average rev-vdW-DF2 put the 7 from the gas 0.56 eV (77%) too low, the 5 splittings on the surface 0.29 eV (31%) too low and the 3 recombinations 0.28 eV (22%) too high. In rev-vdW-DF2, 29 differences between them of over 0.2 eV (0.87 on average) were 58% off, and 86% had the right sign. So rev-vdW-DF2 missed our pass mark (0.2 eV and 25%, with differences under 50% off and 85% right in sign). RPBE met it. Trends between faces are barely tested. No measured case had a halogen, a precursor or a large ligand, or was on Mo or a silicide.", "In all 26 whole reactions that were checked against tabulated enthalpies (of metal halides, carbonyls and RuO₄), all four methods put the way from the gaseous precursor to the film too far uphill, by a mean 1.6 to 1.9 eV a molecule (47% to 57% of the mean size). Their spread doesn't show this error, and how it's shared among the steps is unknown.", "A random 162 steps were searched again on PET-MAD alone, about three times as hard and from another seed. In rev-vdW-DF2 its top was over 0.1 eV lower (about 14% of a typical barrier) in 24, and that much higher in 11. Only 10 of the lower ones were converged saddles that lead to the products, and those were at most 0.5 eV lower.", "As a test of the program alone, VASP made r²SCAN+rVV10 single points on the same structures for 1099 steps of smaller fragments without spin. Its barriers differed from our DFT code's by a mean 0.004 eV (0.6% of their mean size), and by at most 0.03."], "outcome": "The top is a saddle that was converged on DFT's forces, with a negative curvature along its mode. DFT relaxations from its two sides gave the structures before and after it. Those could stop at 0.05 eV/Å, so either may be a shelf and no true minimum.", "top_above_the_reactants_eV": {"rev-vdW-DF2": 1.05, "r²SCAN+rVV10": 1.26, "optB88-vdW": 1.14, "RPBE": 1.14, "range": "0.21 eV, 18% of their mean size (0.21 eV without RPBE)"}, "reaction_energy_eV": {"rev-vdW-DF2": -0.02, "r²SCAN+rVV10": 0.06, "optB88-vdW": 0.1, "RPBE": 0.58, "range": "0.60 eV, 316% of their mean size (0.12 eV without RPBE)", "signs": "too near zero to tell"}, "rates": {"about": "By transition-state theory, at kT/h over the highest in free energy of the top and the two sides, with no tunnelling, diffusion or count of equivalent paths. Where two fragments meet, a constant is per site, and is to be multiplied by both coverages. The adsorbate's atoms vibrate harmonically on a rigid slab, with imaginary modes and those under 50 cm⁻¹ raised to that, which understates the entropy of what is loosely bound.", "°C": [200, 300, 400], "forward": {"rev-vdW-DF2_zero_point_change_to_the_top_eV": -0.18, "rev-vdW-DF2_prefactor_over_the_top_at_300_°C_per_s": "8.1e+12", "log10_rate_constant_per_s": {"rev-vdW-DF2": [3.6, 5.3, 6.5], "r²SCAN+rVV10": [1.3, 3.4, 4.9], "optB88-vdW": [2.7, 4.5, 5.8], "RPBE": [2.6, 4.5, 5.8], "range": [2.3, 1.9, 1.6], "range_without_RPBE": [2.3, 1.9, 1.6]}}, "backward": {"rev-vdW-DF2_zero_point_change_to_the_top_eV": -0.02, "rev-vdW-DF2_prefactor_over_the_top_at_300_°C_per_s": "1.3e+14", "log10_rate_constant_per_s": {"rev-vdW-DF2": [2.9, 4.9, 6.3], "r²SCAN+rVV10": [1.5, 3.8, 5.4], "optB88-vdW": [3.2, 5.2, 6.6], "RPBE": [8.3, 9.4, 10.2], "range": [6.8, 5.6, 4.8], "range_without_RPBE": [1.7, 1.4, 1.2]}}}, "in_rev-vdW-DF2": {"apart": {"Ni(acac)*": "Ni to 2 Al and 2 Ni; O to 1 Al", "Ni(CH3C(O)CC(CH3)O)*": "Ni to 2 Al and 2 Ni; O to 1 Al (×2); C to 1 Ni", "H*": "H to 1 Al and 2 Ni"}, "along_the_path": {"before": {"eV_against_the_top_on_the_structures_mesh": -0.7, "parting_C8–H9_Å": 1.1, "bonded": "Ni to 2 Al and 2 Ni; O to 1 Al"}, "top": {"eV_against_the_top_on_the_structures_mesh": 0.0, "parting_C8–H9_Å": 1.61, "bonded": "Ni to 2 Al and 2 Ni; H to 1 Ni; O to 1 Al"}, "after": {"eV_against_the_top_on_the_structures_mesh": -0.44, "parting_C8–H9_Å": 2.81, "bonded": "Ni to 2 Al and 2 Ni; C to 1 Al; H to 1 Ni; O to 1 Al"}}, "at_the_top": {"bonds_to_the_slab_Å": {"Ni1–Ni(s)": [2.35, 2.42], "Ni1–Al(s)": [2.43, 2.6], "H9–Ni(s)": [1.77], "O15–Al(s)": [1.83]}, "own_bonds_Å": {"C2–C6": 1.5, "Ni1–O7": 2.04, "C6–O7": 1.28, "Ni1–C8": 1.95, "C6–C8": 1.43, "Ni1–H9": 1.55, "C8–C10": 1.39, "C10–C11": 1.51, "C10–O15": 1.3}, "bader_charge_e": -1.09, "bader_charges_e": {"Ni1": -0.13, "C2": 0.01, "C6": 0.8, "O7": -1.07, "C8": -0.24, "C10": 0.72, "C11": 0.02, "O15": -1.33}, "work_function_eV": {"clean": 4.89, "with_it": 3.86}, "d_band_centre_of_the_bonded_atoms_when_clean_eV": -1.53, "largest_move_of_a_slab_atom_Å": 0.28, "wavenumbers_cm-1": "684i 17 26 63 76 88 120 140 153 172 186 226 261 271 357 366 469 550 575 587 609 640 807 931 995 998 1000 1023 1282 1323 1338 1349 1388 1414 1425 1431 1453 1504 1549 2949 2952 3012 3023 3048 3058", "structure_Å": "Ni1 0.00 0.00 1.55; C2 -0.23 0.40 5.42; H3 -0.37 -0.61 5.82; H4 0.67 0.85 5.86; H5 -1.09 1.02 5.69; C6 -0.09 0.29 3.92; O7 -0.15 -0.87 3.39; C8 0.08 1.34 2.97; H9 0.94 1.24 1.60; C10 0.01 2.72 3.11; C11 -0.15 3.41 4.44; H12 0.50 2.99 5.22; H13 0.09 4.48 4.31; H14 -1.19 3.34 4.79; O15 0.05 3.54 2.10; Al(s) -1.58 1.01 0.01; Al(s) 1.68 -1.27 0.03; Ni(s) 1.03 1.24 -0.16; Ni(s) -0.85 -1.47 -0.16; Al(s) 0.07 3.47 0.27"}}, "run_times": ["a search for a fragment's poses with the learned potential PET-MAD (79 atoms): 766 s on 16 vCPUs (AMD EPYC).", "a search for a step's saddles with the learned potential PET-MAD (79 atoms): 2,436 s on 16 vCPUs (AMD EPYC).", "rev-vdW-DF2 search for a saddle and its ends in our DFT code, with the learned potential PET-MAD choosing the steps, 2 runs (79 atoms): 552 to 866 s each on 16 vCPUs (AMD EPYC).", "rev-vdW-DF2 relaxation of a slab in our DFT code (64 atoms): 23 s on 16 vCPUs (AMD EPYC).", "rev-vdW-DF2 single point on a slab in our DFT code, with a search for lower electronic states, 3 runs (64 to 79 atoms): 12 to 275 s each on 16 vCPUs (AMD EPYC).", "r²SCAN+rVV10 single point on a slab in our DFT code, with a search for lower electronic states, 2 runs (64 to 79 atoms): 68 to 146 s each on 16 vCPUs (AMD EPYC).", "optB88-vdW single point on a slab in our DFT code, with a search for lower electronic states, 2 runs (64 to 79 atoms): 25 to 52 s each on 16 vCPUs (AMD EPYC).", "RPBE single point on a slab in our DFT code, with a search for lower electronic states, 2 runs (64 to 79 atoms): 17 to 38 s each on 16 vCPUs (AMD EPYC).", "searches for saddles and their ends with a learned potential, and not DFT (79 atoms): 26 s on one shared H100.", "rev-vdW-DF2 force constants of an adsorbate by finite differences in our DFT code, 3 runs (79 atoms): 323 to 420 s each on 16 vCPUs (AMD EPYC)."]}